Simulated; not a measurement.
{"material": "amorphous SiO₂/largely crystalline HfO₂ with an oxide layer of 75% Li and 25% Dy", "family": "dipole layers between amorphous silica and largely crystalline hafnia", "design": {"dopant": "Li", "codopant": "Dy", "share": 25}, "added_cations_1e14_per_cm2": {"Dy": 1.81, "Li": 5.44}, "method": "Learned potentials made this structure. NEP89 quenched the two films, and PET-MAD relaxed them, and then, with every mass set to 25 u, melted the middle of the stack at 5000 K, held it at 3200 K for 4.5 ps, cooled it to 1400 K in 9 ps and then to 100 K, and relaxed it. r²SCAN in our DFT code at 500 eV (PAW, Γ point, dipole correction) then relaxed it for up to 12 steps, towards 0.12 eV/Å. Atoms tagged 0 stayed where the potentials put them, and those tagged 2 moved as one body. The undoped stacks' and crystalline oxides' values were calculated beforehand in our DFT code, with the same PAW files. A threshold shift is the vacuum step of a blank, which is the same stack with a layer of HfO₂, less this stack's. The learned potential is poor for open 4f shells, so it melted Y in place of Dy, and only the DFT relaxation tells the two apart. There Dy is trivalent, with its 4f electrons held in the core, so their levels are left out of the gap.", "check_against_measurements": "This method missed its check: for six elements, differences between mean shifts were 0.32 V off, where 0.25 was allowed and predicting no change gives 0.44. That supports a large change's direction, and not its size. The other quantities are unchecked. Measured with Dy alone, in other stacks: about −0.25 V from a 1 nm cap, of which an unknown share reached the interface (Van Elshocht et al., Journal of Vacuum Science and Technology B 27, 209, 2009). No measured shift was compared for Li.", "limits": "There is no silicon channel, gate metal or fixed charge, and the layer was put at the interface by hand. The potentials have no explicit long-range electrostatics. PET-MAD's energies favour large dipoles more than r²SCAN's do, so it probably exaggerates differences between layers. The slab's free faces can set its gap. The melt's height is fixed by an assumed volume for each oxide, which the added thickness mostly repeats.", "note": "This is one small glass. Its step scatters from glass to glass by 0.6 to 1.2 V, depending on the layer, so only the mean of many is a prediction. A state's shares are as our DFT code divides it among the atoms, and another division would give other shares.", "caution": "Some of these results are doubtful; see the notes after them.", "zero_of_the_shifts": "The blank only adds HfO₂ to HfO₂, which should shift nothing, yet its vacuum step lies 0.26 ± 0.05 V from that of the stack with no layer, for an unknown cause. So the zero of these shifts is unsure by about that much, and those from the blank were mostly more negative than the measured ones.", "threshold_shift_of_all_cells_V": {"mean": -0.707, "standard_error": 0.075, "cells": 128, "mean_from_the_stack_with_no_layer": -0.443}, "r2SCAN": {"vacuum_step_hafnia_less_silica_eV": -0.835, "slab_gap_eV": 4.37, "highest_filled_state_shares": {"Si": 0.0, "O": 0.95, "Hf": 0.05, "Dy": 0.0, "Li": 0.0}, "lowest_empty_state_shares": {"Si": 0.0, "O": 0.37, "Hf": 0.61, "Dy": 0.01, "Li": 0.01}, "threshold_shift_V": -0.693, "largest_force_left_eV_per_angstrom": 0.1, "dopants": {"Dy": {"effective_coordination_number": 5.62, "oxygen_bond_angstrom": 2.296, "share_of_its_oxygens_on_Si": 0.33, "share_of_its_oxygens_on_Hf": 0.75}, "Li": {"effective_coordination_number": 3.17, "oxygen_bond_angstrom": 1.962, "share_of_its_oxygens_on_Si": 0.65, "share_of_its_oxygens_on_Hf": 0.65}}, "Si_O_Si_bridges": 42, "oxygens_on_one_Si": 12, "O_O_bonds": 0}, "structure_from_the_learned_potentials": {"cell_angstrom": [10.5, 10.5, 28.0], "elements": "Si O O O O O O O O O Si O Si O O Si Si Si O O O O Si O O O O O Si O O Si O O O Si Si O O O O O O O O Si O Si O O Si Si Si O Si Si Si Si O O Si O O Si O O O Si O O Si O O O Hf Hf Hf O O Hf Hf O O O O Hf O O O Hf O O Hf O O O Hf O O Hf Hf Hf O Hf O O O O Hf O Hf O O O Hf Hf O O O O Hf O Hf O Hf O O O O Hf O O O O O O O Hf O O O O Hf Hf O Dy Li O O Li Dy Li O Li Li O O Li", "tags": "10111111100010110000100100100100111111000100100010111111100011001100011121121111111122221112121212122121122122222111212221212212122211211121122211111111111111", "positions_angstrom": [[6.666, 4.329, 11.746], [1.604, 3.578, 8.77], [8.827, 1.738, 9.686], [0.091, 2.92, 10.888], [9.914, 6.581, 12.149], [8.238, 9.72, 10.005], [6.827, 5.556, 12.749], [5.717, 4.612, 10.44], [8.466, 7.691, 14.079], [5.848, 6.997, 9.133], [1.526, 3.075, 7.237], [8.261, 9.441, 5.506], [9.045, 2.541, 11.022], [1.726, 1.472, 7.172], [0.153, 5.374, 9.888], [3.394, 7.829, 11.184], [8.939, 3.014, 6.152], [4.393, 4.19, 7.179], [9.164, 0.213, 7.629], [5.529, 4.785, 6.121], [4.52, 8.948, 10.831], [5.599, 0.946, 6.335], [9.341, 0.075, 6.012], [0.3, 10.354, 10.228], [7.541, 5.536, 7.69], [2.897, 3.779, 6.574], [7.972, 6.48, 17.962], [0.413, 10.182, 5.75], [8.28, 0.438, 8.95], [3.26, 7.587, 12.787], [4.138, 5.215, 8.412], [7.196, 8.347, 6.138], [1.906, 4.315, 11.587], [10.149, 7.952, 9.925], [5.15, 0.846, 10.922], [9.528, 1.981, 13.835], [1.649, 9.7, 9.596], [8.932, 1.642, 12.375], [1.435, 9.415, 7.99], [3.192, 10.084, 6.101], [8.231, 4.339, 5.449], [2.703, 5.882, 16.928], [5.116, 2.912, 7.875], [6.744, 0.899, 8.664], [8.196, 6.488, 9.997], [7.1, 5.345, 6.131], [7.702, 2.66, 7.176], [7.386, 6.855, 8.634], [2.772, 0.294, 9.959], [7.171, 6.848, 5.451], [1.01, 4.046, 10.22], [4.917, 5.788, 9.678], [4.356, 7.423, 14.01], [8.109, 3.834, 11.152], [4.366, 10.386, 9.959], [9.736, 6.514, 10.522], [9.658, 9.307, 10.647], [1.708, 10.411, 6.733], [7.702, 8.119, 7.668], [9.097, 1.572, 5.36], [9.783, 7.862, 13.187], [1.86, 5.118, 14.142], [4.488, 10.1, 8.33], [6.295, 1.896, 7.473], [2.063, 8.353, 10.44], [0.113, 3.255, 13.738], [5.653, 8.899, 6.156], [4.717, 10.113, 6.721], [10.487, 3.394, 6.663], [2.567, 2.566, 13.403], [1.603, 3.851, 13.15], [3.789, 6.38, 10.638], [4.705, 6.041, 22.639], [4.622, 5.901, 14.586], [8.336, 7.178, 16.046], [6.144, 9.544, 21.113], [3.118, 1.461, 14.962], [8.446, 2.66, 14.86], [6.354, 7.971, 16.462], [9.617, 4.12, 15.953], [6.36, 7.707, 18.488], [7.936, 5.26, 15.483], [0.943, 2.584, 19.027], [5.967, 3.192, 12.675], [2.264, 6.043, 22.588], [0.894, 2.543, 21.107], [9.956, 9.542, 22.639], [5.029, 0.794, 20.821], [5.8, 5.894, 19.076], [5.121, 2.23, 17.395], [3.888, 0.441, 17.224], [10.278, 7.793, 20.825], [0.055, 9.92, 16.129], [5.03, 7.792, 20.826], [4.274, 8.127, 17.929], [10.28, 4.294, 20.823], [4.92, 9.526, 16.182], [2.264, 2.543, 22.581], [8.823, 9.103, 16.585], [8.81, 4.291, 22.216], [6.147, 2.542, 21.118], [7.262, 4.498, 18.421], [9.956, 6.042, 22.639], [2.323, 7.751, 18.447], [1.59, 9.569, 18.979], [5.03, 4.291, 20.825], [2.305, 0.79, 20.626], [1.238, 6.085, 19.008], [0.895, 6.044, 21.113], [2.264, 9.546, 22.586], [3.557, 4.29, 22.214], [7.515, 2.545, 22.595], [7.558, 4.288, 20.632], [5.986, 4.055, 16.956], [1.906, 4.263, 18.279], [1.547, 6.773, 15.397], [7.557, 0.798, 20.632], [4.356, 2.863, 15.526], [7.556, 7.792, 20.631], [4.705, 9.542, 22.637], [3.558, 0.791, 22.211], [3.338, 2.786, 18.173], [6.144, 6.041, 21.115], [8.842, 3.571, 17.649], [3.559, 7.791, 22.215], [7.514, 9.546, 22.586], [6.433, 0.673, 16.632], [2.307, 4.294, 20.627], [10.216, 0.518, 17.755], [8.809, 7.792, 22.215], [9.958, 2.541, 22.636], [10.278, 0.792, 20.821], [6.539, 9.612, 18.995], [3.539, 8.04, 15.322], [4.705, 2.54, 22.64], [6.488, 2.471, 18.92], [4.375, 0.072, 14.51], [1.85, 0.962, 18.277], [7.515, 6.044, 22.588], [0.988, 3.77, 16.605], [1.661, 0.804, 16.163], [2.307, 7.792, 20.631], [0.894, 9.543, 21.111], [8.81, 0.792, 22.216], [10.232, 6.149, 15.973], [6.193, 4.312, 14.592], [4.672, 2.403, 11.624], [0.533, 8.137, 14.188], [9.517, 9.15, 12.232], [6.982, 7.318, 13.034], [8.001, 0.649, 18.416], [4.411, 6.605, 16.522], [9.885, 0.59, 14.573], [5.23, 9.967, 12.532], [3.304, 4.58, 15.382], [1.26, 8.304, 16.769], [5.619, 8.346, 13.718], [7.738, 0.805, 15.284]]}, "structure_after_r2SCAN": {"cell_angstrom": [10.5, 10.5, 28.0], "elements": "Si O O O O O O O O O Si O Si O O Si Si Si O O O O Si O O O O O Si O O Si O O O Si Si O O O O O O O O Si O Si O O Si Si Si O Si Si Si Si O O Si O O Si O O O Si O O Si O O O Hf Hf Hf O O Hf Hf O O O O Hf O O O Hf O O Hf O O O Hf O O Hf Hf Hf O Hf O O O O Hf O Hf O O O Hf Hf O O O O Hf O Hf O Hf O O O O Hf O O O O O O O Hf O O O O Hf Hf O Dy Li O O Li Dy Li O Li Li O O Li", "tags": "10111111100010110000100100100100111111000100100010111111100011001100011121121111111122221112121212122121122122222111212221212212122211211121122211111111111111", "positions_angstrom": [[6.702, 4.383, 11.7], [1.604, 3.578, 8.77], [8.872, 1.726, 9.667], [0.06, 3.091, 10.854], [10.046, 6.689, 12.04], [8.228, 9.73, 10.003], [7.064, 5.601, 12.669], [5.6, 4.696, 10.53], [8.669, 7.802, 13.987], [5.848, 6.997, 9.133], [1.526, 3.075, 7.237], [8.261, 9.441, 5.506], [9.04, 2.627, 10.943], [1.726, 1.472, 7.172], [0.225, 5.486, 9.772], [3.402, 7.959, 11.203], [8.939, 3.014, 6.152], [4.393, 4.19, 7.179], [9.164, 0.213, 7.629], [5.529, 4.785, 6.121], [4.517, 9.061, 10.795], [5.599, 0.946, 6.335], [9.341, 0.075, 6.012], [0.296, 10.468, 10.136], [7.541, 5.536, 7.69], [2.897, 3.779, 6.574], [8.313, 6.808, 17.909], [0.413, 10.182, 5.75], [8.28, 0.438, 8.95], [3.378, 7.69, 12.81], [4.138, 5.215, 8.412], [7.196, 8.347, 6.138], [1.986, 4.419, 11.483], [10.182, 8.048, 9.804], [5.148, 0.977, 10.871], [9.685, 2.21, 13.755], [1.661, 9.793, 9.58], [8.972, 1.835, 12.361], [1.435, 9.415, 7.99], [3.192, 10.084, 6.101], [8.231, 4.339, 5.449], [2.974, 6.188, 16.79], [5.116, 2.912, 7.875], [6.744, 0.899, 8.664], [8.246, 6.548, 9.974], [7.1, 5.345, 6.131], [7.702, 2.66, 7.176], [7.386, 6.855, 8.634], [2.774, 0.408, 9.897], [7.171, 6.848, 5.451], [1.035, 4.147, 10.173], [4.856, 5.848, 9.684], [4.643, 7.62, 13.898], [8.033, 3.862, 10.916], [4.363, 10.486, 9.935], [9.809, 6.613, 10.426], [9.697, 9.384, 10.566], [1.708, 10.411, 6.733], [7.702, 8.119, 7.668], [9.097, 1.572, 5.36], [9.964, 7.981, 13.071], [2.1, 5.278, 14.028], [4.488, 10.1, 8.33], [6.295, 1.896, 7.473], [2.031, 8.519, 10.554], [0.318, 3.431, 13.652], [5.653, 8.899, 6.156], [4.717, 10.113, 6.721], [10.487, 3.394, 6.663], [2.8, 2.729, 13.27], [1.81, 4.005, 13.067], [3.709, 6.526, 10.558], [4.957, 6.423, 22.468], [4.892, 6.112, 14.51], [8.65, 7.444, 15.966], [6.396, 9.926, 20.941], [3.438, 1.663, 14.83], [8.628, 2.938, 14.772], [6.661, 8.282, 16.351], [9.869, 4.368, 15.842], [6.711, 8.068, 18.374], [8.166, 5.504, 15.52], [1.178, 2.958, 18.878], [6.06, 3.277, 12.69], [2.515, 6.425, 22.417], [1.145, 2.926, 20.936], [10.207, 9.925, 22.468], [5.281, 1.176, 20.65], [6.067, 6.268, 18.898], [5.346, 2.568, 17.294], [4.102, 0.792, 17.114], [10.53, 8.176, 20.653], [0.31, 10.243, 16.053], [5.282, 8.174, 20.654], [4.537, 8.493, 17.826], [10.531, 4.676, 20.652], [5.184, 9.818, 16.201], [2.515, 2.926, 22.409], [9.122, 9.354, 16.501], [9.061, 4.674, 22.045], [6.398, 2.925, 20.946], [7.527, 4.848, 18.249], [10.207, 6.425, 22.468], [2.568, 8.112, 18.267], [1.808, 9.928, 18.78], [5.281, 4.674, 20.654], [2.557, 1.173, 20.454], [1.477, 6.468, 18.841], [1.146, 6.426, 20.942], [2.515, 9.929, 22.414], [3.809, 4.673, 22.042], [7.766, 2.928, 22.424], [7.809, 4.671, 20.461], [6.169, 4.395, 16.862], [2.164, 4.635, 18.141], [1.836, 7.03, 15.204], [7.809, 1.181, 20.461], [4.597, 3.122, 15.41], [7.808, 8.175, 20.46], [4.956, 9.924, 22.465], [3.809, 1.174, 22.04], [3.578, 3.14, 18.064], [6.395, 6.424, 20.944], [9.076, 3.803, 17.535], [3.81, 8.174, 22.043], [7.766, 9.929, 22.414], [6.673, 1.031, 16.546], [2.559, 4.677, 20.455], [10.457, 0.909, 17.601], [9.06, 8.175, 22.044], [10.209, 2.924, 22.465], [10.53, 1.175, 20.65], [6.778, 10.001, 18.818], [3.933, 8.322, 15.225], [4.956, 2.923, 22.468], [6.733, 2.843, 18.791], [4.731, 0.28, 14.443], [2.091, 1.347, 18.128], [7.766, 6.426, 22.416], [1.234, 4.073, 16.496], [1.921, 1.106, 15.995], [2.558, 8.175, 20.459], [1.146, 9.925, 20.94], [9.061, 1.175, 22.044], [10.523, 6.404, 15.824], [6.455, 4.5, 14.546], [4.69, 2.535, 11.649], [0.774, 8.274, 13.96], [9.621, 9.264, 12.146], [7.242, 7.385, 12.822], [8.251, 1.091, 18.264], [4.729, 6.861, 16.435], [10.047, 0.826, 14.493], [5.453, 10.106, 12.422], [3.575, 4.823, 15.276], [1.555, 8.607, 16.544], [5.868, 8.438, 13.337], [7.878, 1.041, 15.116]]}, "notes_on_the_results": {"known_limit": "Where our DFT code holds a lanthanide's 4f shell in the core, it uses pslibrary's PAW files with an added f projector. That projector was set by agreement with VASP, so a repeat in VASP isn't wholly independent. "}, "run_times": ["melt and quench of 2 cells with the learned potential PET-MAD, 64 runs (158 atoms): 2,567 to 4,824 s each on 4 vCPUs (AMD EPYC, Intel Xeon).", "r²SCAN relaxation in our DFT code, 128 runs (158 atoms): 110 to 700 s each on 16 vCPUs (AMD EPYC, Intel Xeon).", "HSE06 single point in our DFT code, 4 runs (158 atoms): 462 to 659 s each on 16 vCPUs (AMD EPYC)."]}